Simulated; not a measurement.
{"formula": "SrGa2Se2S2", "space_group": "Cccm", "property": "phonon spectrum", "method": {"name": "harmonic phonons by finite displacements in r²SCAN+rVV10", "program": "The DFT code for the forces and phonopy 4.13 for the interpolation, with our own scripts for the force constants and sums", "known_error": "In our tests of r²SCAN on insulators without moments, the highest optical frequency at Γ, without any longitudinal shift, was typically 1.3% from the measured one (91 crystals) and the entropy at 298 K 1.2% (62), with nine in ten within about 6 and 4%, but one soft polar mode was 30% too low."}, "notes": ["The force constants are from frozen waves at 6 distinct wavevectors, on a superlattice that is at least 12 Å across.", "The LO–TO splitting is from Born charges and ε∞ found by perturbation theory with r²SCAN.", "The sums over the modes are given whether or not the crystal survives to each temperature, and leave out anharmonicity and thermal expansion.", "An instability between the calculated wavevectors could be missed, as could a weak one to a uniform strain.", "The Debye temperature is that of a Debye spectrum with the same mean frequency, and can lie far from the usual one, which rests on the sound waves.", "The dispersion's lines are in the reciprocal axes of the conventional cell, and run from Γ up to the wave that doubles the primitive cell. A point with * is interpolated, which is least sure for the lowest branches, and can make a real mode imaginary. At ζ = 0 the longitudinal modes have their shift for that direction.", "Wavevectors q are in the reciprocal axes of the conventional cell. After ≡ comes the shortest equivalent one.", "The remaining notes are on the crystal's structure and ground state.", "The gap in r²SCAN+rVV10 is typically 20 to 30% too narrow, by our tests."], "structure": {"cell": {"a": 6.145, "b": 10.638, "c": 10.711}, "sites": [["Sr", "4a", 0, 0, 0.25], ["Ga", "8l", 0.0061, 0.2637, 0], ["Se", "8k", 0.25, 0.25, 0.3296], ["S", "8l", 0.2292, 0.0873, 0]], "relaxed_in": "r²SCAN+rVV10", "starting_structure": "a calculated one, made by putting other elements into a structure from the Materials Project or the Crystallography Open Database and relaxing it with the learned potential PET-OMat"}, "values": {"has_imaginary_modes": false, "highest_frequency_cm-1": 383, "optical_frequencies_at_gamma_cm-1": [53, 55, 61, 62, 77, 78, 80, 94, 99, 110, 111, 115, 121, 129, 141, 147, 153, 166, 170, 174, 175, 186, 195, 205, 209, 213, 218, 252, 259, 265, 282, 282, 287, 294, 294, 342, 343, 379, 383], "frequencies_at_zone_boundary_cm-1": {"q = (0, 0, 1/2)": [31, 31, 36, 36, 55, 55, 62, 62, 85, 85, 99, 99, 111, 111, 114, 114, 137, 137, 150, 150, 168, 168, 175, 175, 198, 198, 206, 206, 216, 216, 262, 262, 282, 282, 288, 288, 294, 294, 342, 342, 381, 381], "q = (1/2, 1/2, 0)": [41, 56, 60, 65, 73, 75, 82, 84, 87, 96, 99, 104, 110, 110, 115, 118, 124, 130, 136, 142, 148, 161, 166, 173, 189, 194, 215, 215, 233, 236, 244, 248, 262, 263, 286, 289, 305, 323, 352, 364, 372, 380], "q = (1/2, 1/2, 1/2)": [43, 60, 63, 64, 71, 71, 80, 83, 95, 97, 100, 102, 103, 113, 116, 121, 122, 126, 135, 147, 148, 158, 166, 174, 189, 196, 215, 215, 234, 237, 242, 245, 264, 264, 286, 289, 304, 322, 352, 364, 375, 376], "q = (1, 0, 0) ≡ (0, 1, 0)": [49, 51, 66, 71, 72, 74, 79, 80, 80, 81, 82, 104, 106, 114, 115, 116, 130, 137, 137, 141, 176, 177, 178, 178, 181, 190, 208, 209, 214, 217, 253, 260, 266, 283, 283, 284, 294, 295, 369, 371, 374, 378], "q = (1, 0, 1/2) ≡ (0, 1, 1/2)": [59, 59, 64, 64, 64, 64, 81, 81, 82, 82, 102, 102, 104, 104, 116, 116, 130, 130, 136, 136, 177, 177, 178, 178, 187, 187, 208, 208, 216, 216, 262, 262, 272, 272, 283, 283, 295, 295, 372, 372, 374, 374]}, "dispersion_cm-1": {"(ζ, 0, 0)": {"ζ = 0": [0, 0, 0, 53, 55, 61, 62, 77, 78, 83, 94, 99, 110, 111, 115, 121, 129, 141, 148, 153, 166, 170, 174, 175, 186, 195, 209, 213, 216, 218, 252, 259, 265, 282, 287, 294, 294, 316, 343, 364, 379, 383], "ζ = 1/2*": [53, 61, 61, 62, 65, 72, 81, 87, 87, 91, 101, 102, 105, 110, 116, 123, 124, 132, 137, 141, 147, 160, 169, 170, 191, 193, 213, 216, 234, 235, 245, 247, 262, 263, 287, 287, 312, 317, 358, 359, 373, 381], "ζ = 1": [49, 51, 66, 71, 72, 74, 79, 80, 80, 81, 82, 104, 106, 114, 115, 116, 130, 137, 137, 141, 176, 177, 178, 178, 181, 190, 208, 209, 214, 217, 253, 260, 266, 283, 283, 284, 294, 295, 369, 371, 374, 378]}, "(0, ζ, 0)": {"ζ = 0": [0, 0, 0, 53, 55, 61, 63, 77, 78, 80, 94, 99, 110, 115, 115, 121, 129, 141, 147, 166, 169, 170, 174, 175, 186, 195, 205, 209, 217, 218, 252, 259, 265, 282, 284, 287, 294, 294, 342, 373, 379, 383], "ζ = 1/2*": [31, 35, 56, 64, 64, 65, 67, 78, 80, 81, 91, 104, 107, 110, 114, 120, 124, 135, 143, 161, 171, 173, 176, 177, 185, 193, 206, 209, 215, 218, 252, 259, 265, 283, 284, 285, 294, 294, 354, 373, 377, 380], "ζ = 1": [49, 51, 66, 71, 72, 74, 79, 80, 80, 81, 82, 104, 106, 114, 115, 116, 130, 137, 137, 141, 176, 177, 178, 178, 181, 190, 208, 209, 214, 217, 253, 260, 266, 283, 283, 284, 294, 295, 369, 371, 374, 378]}, "(0, 0, ζ)": {"ζ = 0": [0, 0, 0, 53, 55, 61, 62, 77, 78, 80, 94, 107, 110, 111, 115, 121, 129, 141, 147, 153, 166, 170, 174, 175, 186, 205, 208, 209, 213, 218, 259, 265, 282, 282, 287, 289, 294, 294, 342, 343, 379, 383], "ζ = 1/4*": [15, 19, 30, 45, 49, 60, 63, 72, 81, 83, 95, 107, 109, 111, 114, 118, 132, 140, 148, 152, 167, 170, 174, 175, 190, 205, 206, 208, 214, 218, 260, 264, 282, 282, 287, 288, 294, 294, 342, 343, 379, 382], "ζ = 1/2": [31, 31, 36, 36, 55, 55, 62, 62, 85, 85, 99, 99, 111, 111, 114, 114, 137, 137, 150, 150, 168, 168, 175, 175, 198, 198, 206, 206, 216, 216, 262, 262, 282, 282, 288, 288, 294, 294, 342, 342, 381, 381]}}, "density_of_states": {"bin_width_cm-1": 20, "percent_of_modes": [0, 1, 5, 11, 9, 11, 6, 6, 8, 5, 7, 3, 5, 4, 7, 3, 0, 2, 6, 1]}, "mean_frequency_cm-1": 178, "mean_frequency_by_element_cm-1": {"Sr": 102, "Ga": 182, "Se": 148, "S": 243}, "debye_temperature_of_the_mean_frequency_K": 342, "widest_gap_cm-1": 19, "branch_groups": [{"branches": 38, "range_cm-1": [0, 323], "kinetic_energy_percent": {"Se": 32, "Ga": 29, "S": 24, "Sr": 16}}, {"branches": 4, "range_cm-1": [342, 383], "kinetic_energy_percent": {"S": 72, "Ga": 28}}], "zero_point_energy_meV_per_atom": 33.2, "vibrational_free_energy_meV_per_atom": {"50 K": 33, "100 K": 28, "200 K": 9, "298 K": -21, "600 K": -156, "1000 K": -394}, "vibrational_entropy_J_per_K_mol_atoms": {"50 K": 4.2, "100 K": 12.1, "200 K": 24.9, "298 K": 33.8, "600 K": 50.5, "1000 K": 63.1}, "isochoric_heat_capacity_J_per_K_mol_atoms": {"50 K": 7.7, "100 K": 15.2, "200 K": 21.3, "298 K": 23.1, "600 K": 24.5, "1000 K": 24.8}, "isochoric_specific_heat_at_298_K_J_per_g_K": 0.36, "mean_on_site_force_constant_N_per_m": {"Sr": 62, "Ga": 176, "Se": 126, "S": 130}, "rms_displacement_along_one_axis_at_298_K_Å": {"Sr": 0.114, "Ga": 0.102, "Se": 0.103, "S": 0.104}, "rms_displacement_along_one_axis_at_0_K_Å": {"Sr": 0.047, "Ga": 0.044, "Se": 0.044, "S": 0.053}, "rms_displacement_by_axis_at_298_K_Å": {"Sr": {"a": 0.129, "b": 0.101, "c": 0.11}, "Ga": {"a": 0.083, "b": 0.111, "c": 0.11}, "Se": {"a": 0.097, "b": 0.117, "c": 0.094}, "S": {"a": 0.099, "b": 0.098, "c": 0.113}}}, "ground_state": {"method": "r²SCAN+rVV10", "program": "dft", "energy_above_hull_meV_per_atom": 15, "magnetic_order": "none"}, "notes_on_the_results": {"notes": ["The optical frequencies at Γ are without the shift of the longitudinal modes, which takes none above the highest.", "The zone's boundary is listed only where a wave doubles the cell. The softest mode there has 37% of its kinetic energy on Se, 29% on Ga, 21% on Sr and 14% on S, and moves the atoms mostly along b."]}, "run_times": {"this_property": ["r²SCAN+rVV10 single point (14 atoms, 64 k-points): 22 s on 4 vCPUs (AMD EPYC).", "r²SCAN+rVV10 single point, 57 runs: from 10 s (14 atoms, 64 k-points) to 38 s (28 atoms, 32 k-points) on 16 vCPUs, summing to 22 min.", "r²SCAN DFPT permittivity and Born charges with their ground state (14 atoms, 48 k-points, further k-points of its own for the field's response): 36 s on 16 vCPUs (AMD EPYC).", "phonopy, phonon spectrum and thermal properties from given force constants (14 atoms): 2 s on 4 vCPUs (AMD EPYC).", "phonopy, phonon density of states from given force constants (14 atoms): 3 s on 4 vCPUs (AMD EPYC).", "phonopy, phonon dispersion from given force constants (14 atoms): 4 s on 4 vCPUs (AMD EPYC).", "Together these used 6.0 vCPU-hours."]}}